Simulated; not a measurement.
{"material": "amorphous Si₈₄B₁₆ oxynitride with 74% N", "nominal_atomic_percent": {"B": 6.66, "N": 43.19, "O": 15.17, "Si": 34.98}, "how_its_cells_were_made": "The learned potential PET-MAD-S 1.6 cooled 6 melts of about 102 atoms (starting temperature 4000 to 4300 K) at 110 to 120 K/ps, with its pressure corrected to DFT's, to 45% of their starting temperature, and then to 300 K in a few ps. VASP, in r²SCAN+rVV10 without spin, then relaxed each glass's atoms and volume at 0 K. Springs kept the hot anions from pairing. So fast a quench leaves more disorder than a real glass has, and the composition may really crystallise or unmix.", "cell": "Number 5 of 6. One cell's values scatter about the glass's.", "atoms_in_the_cell": {"B": 7, "N": 45, "O": 15, "Si": 36}, "structure": {"method": "A learned potential's quench, last relaxed in r²SCAN+rVV10 by our DFT code.", "cubic_cell_side_angstrom": 10.751, "positions_angstrom": {"B": [[5.54, 9.05, 5.01], [7.57, 7.27, 8.71], [2.89, 6.54, 6.72], [8.85, 5.28, 1.77], [7.19, 2.39, 1.39], [9.63, 8.13, 7.16], [0.44, 9.78, 7.11]], "N": [[10.28, 9.09, 7.88], [3.2, 0.33, 2.64], [3.41, 6.73, 0.57], [2.44, 2.76, 8.65], [2.67, 9.42, 1.01], [9.06, 4.45, 2.93], [8.13, 0.68, 4.86], [6.05, 3.71, 9.28], [1.58, 9.38, 4.17], [8.39, 4.69, 8.39], [3.75, 6.16, 5.6], [7.94, 2.26, 0.12], [6.27, 5.56, 6.63], [9.92, 2.42, 6.69], [8.24, 6.62, 1.93], [3.73, 1.04, 10.35], [4.37, 9.88, 5.44], [1.69, 5.2, 9.62], [9.2, 8.99, 3.81], [2.08, 2.93, 3.04], [10.3, 2.23, 4.28], [10.39, 7.71, 5.79], [1.53, 6.29, 6.98], [3.68, 8.02, 3.11], [10.64, 10.51, 5.85], [4.18, 1.38, 7.32], [1.64, 2.88, 0.17], [1.7, 6.23, 4.06], [1.78, 3.35, 6.14], [3.88, 4.02, 0.16], [8.09, 6.4, 4.66], [10.32, 2.6, 1.52], [1.87, 7.99, 9.36], [9.18, 4.82, 0.41], [10.25, 3.1, 9.34], [7.72, 2.16, 2.72], [8.25, 7.52, 7.44], [2.83, 1.06, 5.23], [3.76, 7.33, 7.61], [8.15, 7.15, 10.05], [5.93, 7.92, 1.38], [1.95, 9.64, 7.05], [6.0, 7.96, 5.8], [10.26, 4.86, 5.4], [6.3, 9.48, 3.84]], "O": [[7.72, 3.52, 5.03], [1.41, 5.0, 1.59], [5.92, 2.91, 1.21], [4.4, 5.75, 2.9], [5.63, 1.73, 4.86], [10.31, 6.74, 3.2], [4.12, 9.73, 8.76], [1.04, 7.49, 1.34], [6.15, 5.53, 0.62], [7.72, 10.15, 2.04], [5.29, 10.47, 1.23], [6.32, 6.57, 8.8], [10.35, 6.34, 8.9], [7.93, 2.08, 8.16], [6.07, 0.83, 9.26]], "Si": [[2.7, 5.23, 0.25], [2.59, 1.54, 3.6], [1.17, 3.22, 1.73], [4.5, 7.07, 1.87], [3.39, 6.47, 4.01], [9.4, 2.74, 2.92], [4.52, 0.55, 8.86], [5.55, 4.12, 0.15], [0.95, 6.37, 2.53], [9.15, 3.14, 8.01], [7.92, 10.12, 3.72], [2.58, 10.03, 5.5], [1.17, 6.54, 8.67], [0.54, 6.26, 5.52], [2.95, 8.72, 8.2], [2.22, 7.98, 0.27], [2.7, 2.36, 7.04], [1.12, 3.55, 9.43], [3.13, 2.59, 10.24], [8.82, 7.33, 3.38], [10.64, 9.11, 4.81], [7.12, 6.88, 0.7], [3.72, 0.04, 0.99], [6.69, 5.01, 8.22], [6.95, 2.19, 9.42], [9.69, 1.14, 5.53], [0.23, 3.3, 5.59], [6.22, 9.48, 2.09], [7.18, 2.09, 4.39], [9.45, 3.11, 0.13], [2.66, 9.37, 2.79], [8.72, 4.8, 4.58], [4.54, 0.83, 5.69], [9.09, 5.74, 9.68], [7.34, 6.89, 6.09], [5.01, 6.78, 6.56]]}}, "density": {"method": "The volume that VASP's r²SCAN+rVV10 gave after the learned potential's quench.", "known_error": "It was 4% from the measured density (root mean square) in 45 oxide glasses and dense films.", "g_per_cm3": 2.62}, "thermal_conductivity": {"method": "Calculated by the harmonic theory of Allen and Feldman, in r²SCAN+rVV10 without spin, by our plane-wave PAW DFT code. That relaxed the cell's atoms again at its volume, to 0.003 eV/Å, and found its force constants by perturbation theory, at 500 eV and Γ. They were interpolated to 4×4×4 wavevectors, with the long-ranged forces of the Born charges. A mode's diffusivity sums its couplings to the others by the heat flux, and we gave that sum's delta function a Gaussian's standard deviation of 1.9 meV, which is four spacings of the lower half of the modes. The modes have Bose–Einstein statistics, and the structure is frozen at every temperature. Anharmonicity, the long free paths of sound waves, any electrons' heat and a film's interfaces are left out.", "known_error": "It usually reads low, and it failed its check on films. For about 55 bulk oxide glasses at room temperature, it gave a median 0.8 of the measured value, and 0.65 to 1.1 for eight in ten. About a quarter of those were measured as diffusivities, which we multiplied by our own heat capacities. For 19 oxide and nitride films the median was 0.8 too, but that range was 0.5 to 1.6, and it predicted the changes between one laboratory's films no better than assuming none. In–Zn and In–Ga–Zn oxides read 0.45 to 0.75, and no oxide of Hf or Zr could be checked. Other temperatures are nearly unchecked, and the cold values can be much lower still, as Si₃N₄'s was at 100 K.", "cautions": ["Some of these results are doubtful; see the notes after them."], "at_300_k_w_per_m_k": 1.11, "along_x_y_and_z_at_300_k_w_per_m_k": [1.19, 0.977, 1.17], "by_temperature_w_per_m_k": {"100 K": 0.416, "150 K": 0.663, "200 K": 0.854, "250 K": 1.0, "300 K": 1.11, "400 K": 1.27, "500 K": 1.36, "600 K": 1.42}, "notes_on_the_results": {"cautions": ["In this cell, halving or doubling the Gaussian changes the value at 100 K by 12%."]}}, "dielectric_response": {"method": "Perturbation theory in r²SCAN+rVV10 by our DFT code, on a shifted 2×2×2 mesh, with the ions' part from the harmonic modes at Γ. One soft mode can dominate that part in a cell.", "known_error": "These weren't themselves checked against measurements. In 356 oxide cells both constants were a median 2% above those of a method in VASP, whose static constant erred by about 25% against measured oxides. That one was 1.6 to 1.8 times too high for five of nine films with much La or Zr, and only 0.4 to 0.6 of the four highest measured constants, those of Nb₂O₅, SrTa₂O₆, LaLuO₃ and a bismuth borate.", "electronic_dielectric_constant": 3.38, "static_dielectric_constant": 6.55, "mean_born_charges_e": {"B": 2.0, "N": -2.23, "O": -1.9, "Si": 3.19}}, "run_times": ["r²SCAN+rVV10 relaxation, perturbation theory with a field and Allen–Feldman sums in our DFT code (103 atoms): 367 s on 16 vCPUs (AMD EPYC)."]}